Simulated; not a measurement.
{"formula": "Sc2V2Ge2C", "space_group": "I4/mmm", "property": "orbital make-up of the electronic states", "method": {"name": "r²SCAN, with Löwdin's projections of the states", "program": "our DFT code", "known_error": "In our tests on 61 crystals, our DFT code and VASP agreed within 0.05 eV on a centre and 1 point on a share nine times in ten, but another choice of orbitals often changes a share by 10 to 60% of itself, and typically moves a centre by 0.1 eV, or by 0.3 for an early metal's d and 0.7 for a metal's p."}, "notes": ["Our DFT code projects the states on free atoms' orbitals, made orthogonal by Löwdin's method, and our own script averages over energy, so counts and shares are approximate.", "A shell's centre is the mean energy of the middle 80% of its filled states, over all its element's atoms, and its marks are the means around their 10% and 90% points. Its count includes its share of the bonds, so a formally empty shell has one too.", "Energies are from the Fermi level, and states are counted down to −17 eV. A shell may have gaps between its marks, so its centre is a mean and needn't be a level. Weight in a distant band can pull a mark far out, and the centre too.", "Densities of states are of both spins, and are converged to about 5%, except beside narrow peaks and in dips. Those at the Fermi level are averaged over about 0.1 eV, so beside a steep edge they take in its tail.", "The rest of the states lies in shells that aren't named, such as most elements' outer s, or in no orbital, as between the atoms. Most metals' empty p shells aren't projected on, so their neighbours' counts and shares take in part of that weight.", "The d shell of Sc is wide enough to take in part of the neighbours' states, so its weight in the filled states and at the Fermi level can be too high.", "The remaining notes are on the crystal's structure and ground state.", "r²SCAN can give a metal moments that are too large, or that the real one lacks, and can choose the wrong order."], "caution": "The crystal's structure or ground state is in some doubt; see the notes after the results.", "values": {"filled_shells": {"Sc 3d": {"electrons_per_atom": 1.8, "centre_eV": -2.29, "lower_mark_eV": -6.9, "upper_mark_eV": -0.3}, "V 3d": {"electrons_per_atom": 3.9, "centre_eV": -2.34, "lower_mark_eV": -5.9, "upper_mark_eV": -0.5}, "Ge 4s": {"electrons_per_atom": 1.4, "centre_eV": -9.07, "lower_mark_eV": -9.6, "upper_mark_eV": -7.0}, "Ge 4p": {"electrons_per_atom": 3.3, "centre_eV": -2.83, "lower_mark_eV": -4.8, "upper_mark_eV": -1.5}, "C 2p": {"electrons_per_atom": 3.3, "centre_eV": -4.14, "lower_mark_eV": -5.6, "upper_mark_eV": -2.6}}, "states_at_the_fermi_level_per_eV_per_atom": 0.49, "mean_states_per_eV_per_atom_in_ranges_from_the_fermi_level": {"−1.5 to 0 eV": 0.46, "−0.3 to 0 eV": 0.44, "0 to 0.3 eV": 0.41, "0 to 1.5 eV": 0.79}, "shares_at_the_fermi_level_percent": {"Sc 3d": 50, "V 3d": 36, "Ge 4p": 6, "C 2p": 1, "the rest": 6}, "states_at_the_fermi_level_per_eV_per_atom_of_its_element": {"Sc 3d": 0.87, "V 3d": 0.62, "Ge 4s": 0.005, "Ge 4p": 0.11, "C 2p": 0.038}}, "structure": {"cell": {"a": 3.986, "c": 13.919}, "sites": [["Sc", "4e", 0, 0, 0.163], ["V", "4c", 0, 0.5, 0], ["Ge", "4e", 0, 0, 0.3687], ["C", "2a", 0, 0, 0]], "relaxed_in": "r²SCAN", "starting_structure": "a calculated one from the Alexandria database"}, "ground_state": {"method": "r²SCAN", "program": "our DFT code", "energy_above_hull_meV_per_atom": 0, "magnetic_order": "antiferromagnetic"}, "notes_on_the_results": {"notes": ["Within 1.5 eV of the Fermi level the density of states, per eV and atom and averaged over about 0.1 eV, is highest (1.13) at +1.35 eV. Within 1.5 eV of the Fermi level it is lowest (0.23) at the lower end of that range.", "The remaining notes are on the crystal's structure and ground state.", "In its magnetic order, a distortion shifts atoms by up to 0.02 Å, which is averaged out in the structure that is given."]}, "run_times": {"this_property": ["Our DFT code, r²SCAN single point with density of states (28 atoms, 5×5×5 k-mesh, 810-point k-mesh for the density of states, spin-polarised): 3.3 min on 16 vCPUs (AMD EPYC)."]}}